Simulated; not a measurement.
{"formula": "BiF3", "space_group": "Pnma", "property": "Bader charges", "method": {"name": "r²SCAN, with Bader's analysis of the density", "program": "our DFT code", "known_error": "In our tests on over 100 crystals, our DFT code's and VASP's mean charges of an element differed by 0.01 e in the median, and by about 0.3 e at most, in perchlorates, where our DFT code's match a calculation with all the electrons."}, "notes": ["A Bader charge is not an oxidation state: in a salt it's usually smaller, and in an alloy it also counts how the atoms share the space.", "Our own script averages the atoms' charges, and gives any maximum of the density on a bond between two like atoms of a non-metal or metalloid to those atoms.", "The values leave out spin–orbit coupling.", "The remaining notes are on the crystal's structure and ground state.", "A crystal with this formula and space group has been made, but this one began from another, predicted structure, and needn't have the same arrangement of atoms.", "Without spin–orbit coupling, the gap in r²SCAN of a compound of Pb, Bi or Po can be far wider than the real one, as it is in PbTe and Bi₂Te₃.", "With spin–orbit coupling a gap in r²SCAN is usually too narrow, so it needn't be nearer the real one than the gap without."], "structure": {"cell": {"a": 7.277, "b": 4.09, "c": 7.132}, "sites": [["Bi", "4c", 0.2239, 0.25, 0.1049], ["F", "4c", 0.0589, 0.25, 0.3695], ["F", "4c", 0.2084, 0.25, 0.7607], ["F", "4c", 0.4058, 0.25, 0.4685]], "relaxed_in": "r²SCAN", "starting_structure": "a calculated one from the Open Quantum Materials Database"}, "values": {"mean_charges_e": {"Bi": 2.31, "F": -0.77}, "mean_basin_volumes_Å3": {"Bi": 15.7, "F": 12.4}}, "ground_state": {"method": "r²SCAN", "program": "our DFT code", "energy_above_hull_meV_per_atom": 21, "magnetic_order": "none"}, "notes_on_the_results": {"notes": ["The remaining notes are on the crystal's structure and ground state.", "The crystal lies 21 meV per atom above another structure of this formula, in space group Pnma too but with its atoms arranged differently."]}, "run_times": {"this_property": ["Our DFT code, r²SCAN single point with Bader charges (16 atoms, 192 k-points): 21 s on 4 vCPUs (AMD EPYC)."]}}